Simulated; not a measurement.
{"formula": "Ca4YS5", "space_group": "I4/mmm", "property": "Bader charges", "method": {"name": "r²SCAN, with Bader's analysis of the density", "program": "our DFT code", "known_error": "In our tests on over 100 crystals, our DFT code's and VASP's mean charges of an element differed by 0.01 e in the median, and by about 0.3 e at most, in perchlorates, where our DFT code's match a calculation with all the electrons."}, "notes": ["Sites are numbered by element in the order of the structure's list, and are given only where an element's atoms differ by 0.05 e or more.", "A Bader charge is not an oxidation state: in a salt it's usually smaller, and in an alloy it also counts how the atoms share the space.", "Our own script averages the atoms' charges, and gives any maximum of the density on a bond between two like atoms of a non-metal or metalloid to those atoms.", "Electrons between the atoms, as in an electride, count as an atom's unless the density has a maximum there."], "values": {"mean_charges_e": {"Ca": 1.49, "Y": 1.83, "S": -1.56}, "charges_of_unlike_sites_e": {"S1": -1.64, "S2": -1.55, "S3": -1.53}, "mean_basin_volumes_Å3": {"Ca": 13.1, "Y": 15.8, "S": 31.4}}, "structure": {"cell": {"a": 3.989, "c": 28.32}, "sites": [["Ca", "4e", 0, 0, 0.1997], ["Ca", "4e", 0, 0, 0.4003], ["Y", "2a", 0, 0, 0], ["S", "2b", 0, 0, 0.5], ["S", "4e", 0, 0, 0.0981], ["S", "4e", 0, 0, 0.3004]], "relaxed_in": "r²SCAN", "starting_structure": "a calculated one from the Alexandria database"}, "ground_state": {"method": "r²SCAN", "program": "our DFT code", "energy_above_hull_meV_per_atom": 10, "magnetic_order": "none"}, "run_times": {"this_property": ["Our DFT code, r²SCAN single point with Bader charges (10 atoms, 400 k-points): 14 s on 4 vCPUs (AMD EPYC)."]}}